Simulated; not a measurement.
{"property": "core-level binding energies and their shifts (XPS)", "surface": "hydroxylated monoclinic HfO₂(-111), with 2.3 terminal OH and 2.3 bridging OH per nm²", "species": "PCl3 (phosphorus trichloride), after a reaction on the surface. It is split into Cl2P (bonded to the surface's Hf and O) and Cl (bonded to the surface's Hf). Within the adsorbate 1 P–Cl bond opened. Within the slab 1 O–H bond opened and 1 O–H bond formed.", "structure_from": "r²SCAN+rVV10 in our DFT code relaxed it, after a search with a learned potential. That search was for the whole adsorbate and met this product on the way, so other products may lie lower, and the barrier to it wasn't calculated. In that functional it lies at -2.68 eV from the clean slab and the free adsorbate.", "series": ["Core levels of the products of the adsorption of the compounds MCl3 on hydroxylated monoclinic HfO₂(-111), with 2.3 terminal OH and 2.3 bridging OH per nm², changing the central atom M", "Core levels of the products of the adsorption of PCl3 on hydroxylated crystalline oxides, changing the oxide", "Core levels of the products of the adsorption of PCl3 on the metals, nitrides and oxides that meet in selective deposition, changing the surface", "Core levels of the products of the adsorption of PCl3 on monoclinic HfO₂(-111), changing how the surface is ended"], "slab": "The slab was cut from the bulk crystal, with 3 trilayers, of which the lowest is held. Water was split on it, at places that were sought with the learned potential PET-MAD and ranked in r²SCAN+rVV10. Its back has the same ending, which is held too. Here its cell has 12 H, 78 O, 36 Hf, P and 3 Cl in all, on 1.31 nm², which makes 0.76 of the added species per nm². A terminal OH can lean over to bridge two Hf at almost no change of energy, so an adsorbate can move it. On the like face of ZrO₂ every OH is bridging.", "definition": "A binding energy is the energy that takes one electron out of that atom's core shell, with the other electrons relaxed and the nuclei held, as in the main line of an X-ray photoelectron spectrum (XPS). It counts from the clean face's vacuum level, with the substrate's own lines held where they are on the clean face, as spectra are aligned in practice. A measured spectrum counts from the sample's Fermi level, and so lies several eV lower, so it's the distances between the lines here, the substrate's included, that compare with one. A shift is this line less the other, so that a positive one is a higher binding energy. Its initial-state part is the change in the depth of the shell's Kohn–Sham level without a hole, and its final-state part is the rest, which is negative where the hole is better screened. Satellites, multiplets and vibrations are left out.", "method": "Plane-wave PAW DFT in VASP 6.6.1, in r²SCAN, HSE06 and PBEsol, all on that one structure, with a cutoff of 450 eV, real-space projectors, Gaussian smearing of 0.05 eV, the Γ point, and the Coulomb kernel cut off across the vacuum. The PAW files are H, O, Hf_sv_GW, P_GW and Cl_GW. Each energy is the difference of two self-consistent total energies, with and without the hole (ΔSCF). The hole is spherical and has no spin, and the rest of the core is frozen. The runs have no spin. The electron leaves the slab. Our own classical correction turns the thin slab, with a hole in every cell, into a thick solid with one hole. It treats the hole as a charge in a layered dielectric (after Komsa and Pasquarello, Phys. Rev. Lett. 110, 095505, 2013), whose permittivity is the slab's own answer to a field in r²SCAN. With a hole the bands' fillings are held, with few or no empty bands, so VASP's warnings of too few bands and of their order are expected. The energy is minimised until a step gains under 3 meV, or for at most 16 steps (twice, if those still gain over 30), in PBEsol from the ground state's orbitals, and then in each other functional from the last one's. That aims at the state which grows out of the ground state, though where the hole pulls an empty level down, electrons can drift into it. Charges are Bader's, from critic2, and count the hole's own. They're only a rough guide to a shift, since a hole makes its atom's basin swell, and the border between two atoms of one element moves easily. So a species' gain of Bader electrons overstates what the hole draws from the slab, most of all where its atom is bonded to the surface. A bond here is a distance within about 0.4 Å of the sum of two covalent radii.", "scale": "The calculation gives only differences, so each functional is made to match one measured line of each element, which no shift depends on: P 2p3/2 at 137.04 eV in PH3 gas (our estimate from the 136.87 eV of Perry et al., 1974, on a later calibration); Cl 2p3/2 at 207.39 eV in HCl gas (as given by Beach, 1985); Hf 4f7/2 at 14.2 eV from the Fermi level in hafnium (as given by the X-Ray Data Booklet), with HSE06 made to match r²SCAN on HfCl4 gas instead; O 1s at 539.9 eV in H2O gas (as given by Ozaki et al., 2016). ", "known_errors": "Our lab check was on OH, water and small molecules on oxides, half of them on TiO₂. r²SCAN missed 14 measured shifts between two lines of one element in one sample by 0.30 eV on average, or 11% of their mean size (HSE06 by 0.31 eV and PBEsol by 0.29 eV), and by 1.1 at most, and had the right sign in 14 of the 14 of 0.2 eV or more. It missed 4 distances between lines of unlike elements by 0.34 eV on average, or 0.16% (HSE06 by 0.26 eV and PBEsol by 0.53 eV), and by 0.5 at most. That met our own marks. It had no case like this one, with such a species on this sort of substrate, so these values' errors may be larger. A transition metal's own line in a compound is less sure: r²SCAN missed 6 measured shifts of Ti, Cr, Fe and Co between gases by 0.45 eV on average, or 18% (HSE06 by 0.30 eV). The scale of Hf is set in a metallic crystal, and carries over to other materials less well. On such scales r²SCAN's binding energies of gases were off from measurements by -0.1 to +0.1 eV for Sn, -1.2 to -0.3 eV for Ti, -1.1 to -0.3 eV for Cr, +0.3 to +0.4 eV for Fe and +0.2 to +0.9 eV for Co (at most 0.3%), and no other element was tested. A distance between such a line and another element's has that error too, and shifts between like compounds should be surer. On the molecules by which we chose the PAW files, r²SCAN's shifts differed on average from those of all-electron PySCF, whose whole core relaxes, by 0.25 eV for P (7%; 6 molecules; 0.10 eV in the final-state part alone), 0.09 eV for Cl (3%; 7 molecules; 0.03 eV in the final-state part alone), 0.04 eV for Hf (2%; 3 molecules; 0.25 eV in the final-state part alone) and 0.03 eV for O (2%; 8 molecules; 0.05 eV in the final-state part alone). In tests on a few insulators and semiconductors, a line moved by 0.03 eV on average and 0.16 at most with the holes twice as far apart, at the same coverage (21 holes, in PBEsol); by 0.03 eV on average and 0.10 at most with a thicker slab (9 holes, in PBEsol); by 0.01 eV on average and 0.08 at most with a finer k-mesh (15 holes, in PBEsol); by 0.03 eV on average and 0.13 at most with a cutoff of 600 eV and exact projectors (9 holes, in r²SCAN). Between our thin slabs of one compound, the distance of the substrate's own lines from each other varies by up to about 0.4 eV (0.7 in SrTiO₃). No shift of a surface species from a free molecule was checked against measurements, and such a one also has the error of the face's vacuum level. The lines are for this coverage, and include the field of the species in the other cells. In three PBEsol tests outside metals, a quarter of the coverage moved a line by 0.14 to 0.37 eV, or 14 to 27% of the species' change to the vacuum level. A line also depends on its structure: bonds 0.02 Å shorter moved one molecule's Hf 4f by 0.22 eV.", "substrate": {"about": "Its own lines are of a hole on one atom near the clean slab's middle, which is only 5 Å under its outermost atoms, moved by their initial-state shifts to the mean of that element's atoms there.", "binding_energy_eV": {"Hf 4f7/2": {"r²SCAN": 21.33, "HSE06": 21.31, "PBEsol": 20.97}, "O 1s": {"r²SCAN": 535.2, "HSE06": 535.2, "PBEsol": 535.35}}, "standard_deviation_of_those_atoms'_levels_in_r²SCAN_eV": {"Hf": 0.05, "O": 0.21}, "electronic_permittivity_in_the_slab's_middle_in_r²SCAN": 4.5, "change_of_the_vacuum_level_from_the_clean_face's_in_r²SCAN_eV": 0.44}, "lines": [{"line": "P 2p3/2", "atom": "P1", "which_is": "P in Cl2P, bonded to 2 Cl, and to O of the surface", "atoms_like_it_with_itself": 1, "bond_lengths_ang": {"Cl": [2.11, 2.2], "surface O": [1.54]}, "height_over_the_clean_face's_outermost_heavy_atom_ang": 1.5, "binding_energy_eV": {"r²SCAN": 137.87, "HSE06": 138.09, "PBEsol": 137.68}, "shifts": [{"from": "free PCl3's P bonded to 3 Cl", "eV": {"r²SCAN": -1.99, "HSE06": -1.9, "PBEsol": -2.05}, "initial-state_part_in_r²SCAN_eV": -0.85, "final-state_part_in_r²SCAN_eV": -1.14}], "in_r²SCAN": {"bader_charge_without_and_with_the_hole_e": [1.81, 1.57], "species'_gain_of_bader_electrons_with_the_hole": 0.46, "correction_for_the_hole's_images_already_included_eV": 2.67}}, {"line": "Cl 2p3/2", "atom": "Cl2", "which_is": "Cl, bonded to Hf of the surface", "atoms_like_it_with_itself": 1, "bond_lengths_ang": {"surface Hf": [2.47]}, "height_over_the_clean_face's_outermost_heavy_atom_ang": 0.9, "binding_energy_eV": {"r²SCAN": 202.78, "HSE06": 202.76, "PBEsol": 202.86}, "shifts": [{"from": "free PCl3's Cl bonded to P", "eV": {"r²SCAN": -3.61, "HSE06": -3.63, "PBEsol": -3.53}, "initial-state_part_in_r²SCAN_eV": -2.46, "final-state_part_in_r²SCAN_eV": -1.15}], "in_r²SCAN": {"bader_charge_without_and_with_the_hole_e": [-0.7, 0.05], "species'_gain_of_bader_electrons_with_the_hole": 0.23, "correction_for_the_hole's_images_already_included_eV": 2.59}}, {"line": "Cl 2p3/2", "atom": "Cl3", "which_is": "Cl in Cl2P, bonded to P, and to Hf of the surface", "atoms_like_it_with_itself": 1, "bond_lengths_ang": {"P": [2.2], "surface Hf": [2.82]}, "height_over_the_clean_face's_outermost_heavy_atom_ang": 0.9, "binding_energy_eV": {"r²SCAN": 204.27, "HSE06": 204.26, "PBEsol": 204.25}, "shifts": [{"from": "free PCl3's Cl bonded to P", "eV": {"r²SCAN": -2.12, "HSE06": -2.14, "PBEsol": -2.14}, "initial-state_part_in_r²SCAN_eV": -0.72, "final-state_part_in_r²SCAN_eV": -1.4}], "in_r²SCAN": {"bader_charge_without_and_with_the_hole_e": [-0.55, 0.07], "species'_gain_of_bader_electrons_with_the_hole": 0.2, "correction_for_the_hole's_images_already_included_eV": 2.65}}, {"line": "Cl 2p3/2", "atom": "Cl4", "which_is": "Cl in Cl2P, bonded to P", "atoms_like_it_with_itself": 1, "bond_lengths_ang": {"P": [2.11]}, "height_over_the_clean_face's_outermost_heavy_atom_ang": 1.7, "binding_energy_eV": {"r²SCAN": 204.36, "HSE06": 204.36, "PBEsol": 204.31}, "shifts": [{"from": "free PCl3's Cl bonded to P", "eV": {"r²SCAN": -2.04, "HSE06": -2.04, "PBEsol": -2.07}, "initial-state_part_in_r²SCAN_eV": -0.85, "final-state_part_in_r²SCAN_eV": -1.19}], "in_r²SCAN": {"bader_charge_without_and_with_the_hole_e": [-0.55, 0.1], "species'_gain_of_bader_electrons_with_the_hole": 0.18, "correction_for_the_hole's_images_already_included_eV": 2.74}}, {"line": "Hf 4f7/2", "atom": "Hf5", "which_is": "surface Hf bonded to 6 O, and to Cl of the species", "atoms_like_it_with_itself": 2, "bond_lengths_ang": {"O": [2.02, 2.06, 2.12, 2.14, 2.16, 2.25], "species Cl": [2.82]}, "height_over_the_clean_face's_outermost_heavy_atom_ang": -1.9, "binding_energy_eV": {"r²SCAN": 21.35, "HSE06": 21.33, "PBEsol": 20.99}, "shifts": [{"from": "the substrate's own line", "eV": {"r²SCAN": 0.02, "HSE06": 0.03, "PBEsol": 0.02}, "initial-state_part_in_r²SCAN_eV": -0.02, "final-state_part_in_r²SCAN_eV": 0.04}], "in_r²SCAN": {"bader_charge_without_and_with_the_hole_e": [2.63, 2.77], "correction_for_the_hole's_images_already_included_eV": 2.33}}, {"line": "O 1s", "atom": "O6", "which_is": "surface O bonded to Hf, and to P of the species", "atoms_like_it_with_itself": 1, "bond_lengths_ang": {"Hf": [2.11], "species P": [1.54]}, "height_over_the_clean_face's_outermost_heavy_atom_ang": 0.1, "binding_energy_eV": {"r²SCAN": 536.67, "HSE06": 536.64, "PBEsol": 536.71}, "shifts": [{"from": "the substrate's own line", "eV": {"r²SCAN": 1.47, "HSE06": 1.44, "PBEsol": 1.36}, "initial-state_part_in_r²SCAN_eV": 0.79, "final-state_part_in_r²SCAN_eV": 0.68}], "in_r²SCAN": {"bader_charge_without_and_with_the_hole_e": [-1.46, -0.87], "correction_for_the_hole's_images_already_included_eV": 2.59}}, {"line": "O 1s", "atom": "O7", "which_is": "surface O bonded to H and 3 Hf", "atoms_like_it_with_itself": 1, "bond_lengths_ang": {"H": [0.97], "Hf": [2.34, 2.35, 2.37]}, "height_over_the_clean_face's_outermost_heavy_atom_ang": -1.1, "binding_energy_eV": {"r²SCAN": 537.44, "HSE06": 537.46, "PBEsol": 537.4}, "shifts": [{"from": "the substrate's own line", "eV": {"r²SCAN": 2.24, "HSE06": 2.27, "PBEsol": 2.05}, "initial-state_part_in_r²SCAN_eV": 1.26, "final-state_part_in_r²SCAN_eV": 0.98}], "in_r²SCAN": {"bader_charge_without_and_with_the_hole_e": [-1.38, -0.87], "correction_for_the_hole's_images_already_included_eV": 2.39}}], "agreement_of_the_functionals": {"shifts_whose_sign_they_agree_on": 6, "shifts_whose_sign_they_disagree_on": 0, "other_shifts_within_0.1_eV_of_zero_in_one_or_more": 1, "their_mean_span": "0.09 eV, or 5% of the shifts' mean size"}, "clean_face's_top_atoms'_binding_energies_in_r²SCAN_eV": ["O bonded to H and Hf, 0.0 Å deep: 535.96", "Hf bonded to 7 O, 1.9 Å deep: 21.28", "Hf bonded to 7 O, 2.2 Å deep: 21.59", "O bonded to H and 2 Hf, 0.6 Å deep: 536.22", "O bonded to 3 Hf, 1.3 Å deep: 534.75", "O bonded to 3 Hf, 1.2 Å deep: 535.15", "Hf bonded to 6 O, 1.9 Å deep: 21.52", "O bonded to 4 Hf, 2.8 Å deep: 535.51", "O bonded to 3 Hf, 2.0 Å deep: 534.75", "O bonded to 3 Hf, 1.7 Å deep: 535.11", "O bonded to 3 Hf, 3.2 Å deep: 535.19"], "structure": {"about": "In Å, with z along the outward normal. The atoms with lines are numbered, and the rest of the species and the slab's nearest atoms follow.", "cell_ang": [[11.87, 0.0, 0.0], [-4.945, 11.033, 0.0], [0.0, 0.0, 23.0]], "atoms": ["P1 0.00 0.00 0.00", "Cl2 -3.14 -2.70 -0.57", "Cl3 -1.92 0.93 -0.56", "Cl4 1.13 1.76 0.21", "Hf5 -2.42 0.86 -3.33", "O6 0.54 -0.53 -1.34", "O7 2.79 -0.84 -2.57", "H 2.69 -0.89 -1.60", "O -2.33 0.60 -5.34", "O -3.66 -0.66 -2.71", "Hf 0.63 -0.44 -3.45", "O -0.37 1.41 -3.32", "O -2.83 2.90 -2.83", "O -1.29 -0.98 -3.36", "O -4.47 1.30 -4.13", "Hf 3.29 -2.96 -3.43", "Hf 3.80 1.19 -3.19", "Hf -2.58 -2.56 -2.97", "H -0.76 -3.60 -1.22", "O 1.25 -2.35 -4.09", "O 1.97 1.07 -4.24", "H -5.10 -4.57 -0.87", "O 5.38 0.36 -2.10", "O 4.64 0.07 -4.60", "O 5.23 -2.32 -3.17", "O -0.72 -3.37 -2.15", "O -3.45 -4.56 -2.95", "H -4.45 2.59 -0.91", "Hf -4.10 1.42 -6.21", "Hf -5.42 -0.72 -3.69", "Hf -4.86 3.24 -3.43"]}, "run_times": ["the ground state of a slab in VASP, in PBEsol and then r²SCAN and then HSE06, with its answer to a field (130 atoms): 3,681 s on 16 vCPUs (AMD EPYC).", "a core hole of a slab in VASP, in PBEsol and then r²SCAN and then HSE06, 7 runs (130 atoms): 1,806 to 3,335 s each on 16 vCPUs (AMD EPYC, Intel Xeon)."]}